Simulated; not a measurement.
{"formula": "Y6NiBi2", "space_group": "P-62m", "property": "orbital make-up of the electronic states", "method": {"name": "r²SCAN+rVV10, with Löwdin's projections of the states", "program": "our DFT code", "known_error": "In our tests on 61 crystals, our DFT code and VASP agreed within 0.05 eV on a centre and 1 point on a share nine times in ten, but another choice of orbitals often changes a share by 10 to 60% of itself, and typically moves a centre by 0.1 eV, or by 0.3 for an early metal's d and 0.7 for a metal's p."}, "notes": ["Our DFT code projects the states on free atoms' orbitals, made orthogonal by Löwdin's method, and our own script averages over energy, so counts and shares are approximate.", "A shell's centre is the mean energy of the middle 80% of its filled states, over all its element's atoms, and its marks are the means around their 10% and 90% points. Its count includes its share of the bonds, so a formally empty shell has one too.", "Energies are from the Fermi level, and states are counted down to −12 eV, or −17 for Y 4d, Bi 6s and Bi 6p. A shell may have gaps between its marks, so its centre is a mean and needn't be a level. Weight in a distant band can pull a mark far out, and the centre too.", "Densities of states are of both spins, and are converged to about 5%, except beside narrow peaks and in dips. Those at the Fermi level are averaged over about 0.1 eV, so beside a steep edge they take in its tail.", "The rest of the states lies in shells that aren't named, such as most elements' outer s, or in no orbital, as between the atoms. Most metals' empty p shells aren't projected on, so their neighbours' counts and shares take in part of that weight.", "The d shell of Y is wide enough to take in part of the neighbours' states, so its weight in the filled states and at the Fermi level can be too high.", "These states are calculated without spin–orbit coupling, which would split Bi 6p.", "The remaining notes are on the crystal's structure and ground state.", "r²SCAN+rVV10 can give a metal moments that are too large, or that the real one lacks, and can choose the wrong order."], "structure": {"cell": {"a": 8.383, "c": 4.092}, "sites": [["Y", "3f", 0.4022, 0, 0], ["Y", "3g", 0.7651, 0, 0.5], ["Ni", "1a", 0, 0, 0], ["Bi", "2d", "1/3", "2/3", 0.5]], "relaxed_in": "r²SCAN+rVV10", "starting_structure": "a calculated one from the Open Quantum Materials Database"}, "values": {"filled_shells": {"Y 4d": {"electrons_per_atom": 2.1, "centre_eV": -1.69, "lower_mark_eV": -4.5, "upper_mark_eV": -0.3}, "Ni 3d": {"electrons_per_atom": 8.8, "centre_eV": -1.94, "lower_mark_eV": -2.3, "upper_mark_eV": -1.3}, "Bi 6s": {"electrons_per_atom": 1.6, "centre_eV": -11.46, "lower_mark_eV": -11.8, "upper_mark_eV": -10.3}, "Bi 6p": {"electrons_per_atom": 3.8, "centre_eV": -3.11, "lower_mark_eV": -4.4, "upper_mark_eV": -1.4}}, "states_at_the_fermi_level_per_eV_per_atom": 0.55, "mean_states_per_eV_per_atom_in_ranges_from_the_fermi_level": {"−1.5 to 0 eV": 0.74, "−0.3 to 0 eV": 0.51, "0 to 0.3 eV": 0.78, "0 to 1.5 eV": 0.87}, "shares_at_the_fermi_level_percent": {"Y 4d": 81, "Ni 3d": 5, "Bi 6p": 3, "the rest": 11}, "states_at_the_fermi_level_per_eV_per_atom_of_its_element": {"Y 4d": 0.67, "Ni 3d": 0.22, "Bi 6s": 0.01, "Bi 6p": 0.075}}, "ground_state": {"method": "r²SCAN+rVV10", "program": "our DFT code", "energy_above_hull_meV_per_atom": 4, "magnetic_order": "ferromagnetic"}, "notes_on_the_results": {"notes": ["Within 1.5 eV of the Fermi level the density of states, per eV and atom and averaged over about 0.1 eV, is highest (1.31) at +0.60 eV. Within 1.5 eV of the Fermi level it is lowest (0.48) at −0.25 eV."]}, "run_times": {"this_property": ["Our DFT code, r²SCAN+rVV10 single point with density of states (9 atoms, 225 k-points, 1,296-point k-mesh for the density of states, spin-polarised): 79 s on 16 vCPUs (AMD EPYC)."]}}